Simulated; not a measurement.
{"formula": "La2ZnPtO6", "space_group": "P2_1/c", "property": "Raman spectrum", "method": {"name": "harmonic modes at Γ, from force constants, Born charges and Raman tensors by perturbation theory in r²SCAN, with Placzek's formula for a powder's areas at 532 nm and 300 K, off resonance", "program": "The DFT code, with our own scripts for the modes, their symmetries and their areas", "known_error": "In our tests on 40 insulators, half of 110 measured Raman lines were met within 1.4%, and nine in ten within 7%; the line of largest area was the one that is measured strongest in 8 of 10 crystals (whose spectra we took from memory), and no efficiency was set against a measured one."}, "notes": ["Strongest means of largest area. Widths aren't calculated, and a narrow line may stand taller.", "Only a few kinds of bond are examined in naming a mode's motion, so it may also stretch others.", "The values leave out spin–orbit coupling.", "The remaining notes are on the crystal's structure and ground state.", "The gap of an oxide of Zn, Cd, In or tetravalent Sn in r²SCAN is often half the real one."], "caution": "Some of these results are doubtful; see the notes after them.", "values": {"lines_allowed_by_symmetry": 24, "strongest_line_cm-1": 638, "strongest_line_percent_of_area": 38, "strongest_line_efficiency_1e-9_per_cm_per_sr": 1800, "total_efficiency_1e-9_per_cm_per_sr": 4900, "lines": [{"frequency_cm-1": 88, "symmetry": "Ag", "area_percent_of_strongest": "<1", "kinetic_energy_and_motion": "La 92%"}, {"frequency_cm-1": 94, "symmetry": "Bg", "area_percent_of_strongest": "<1", "kinetic_energy_and_motion": "La 96%"}, {"frequency_cm-1": 134, "symmetry": "Ag", "area_percent_of_strongest": 6, "kinetic_energy_and_motion": "La 94%"}, {"frequency_cm-1": 136, "symmetry": "Ag", "area_percent_of_strongest": 4, "kinetic_energy_and_motion": "La 80%, O 20%"}, {"frequency_cm-1": 152, "symmetry": "Bg", "area_percent_of_strongest": 3, "kinetic_energy_and_motion": "La 93%"}, {"frequency_cm-1": 154, "symmetry": "Bg", "area_percent_of_strongest": "<1", "kinetic_energy_and_motion": "La 72%, O 28%"}, {"frequency_cm-1": 178, "symmetry": "Bg", "area_percent_of_strongest": 3, "kinetic_energy_and_motion": "O 81%, La 19%"}, {"frequency_cm-1": 196, "symmetry": "Ag", "area_percent_of_strongest": 2, "kinetic_energy_and_motion": "O 75%, La 25%"}, {"frequency_cm-1": 209, "symmetry": "Bg", "area_percent_of_strongest": 3, "kinetic_energy_and_motion": "O 99%"}, {"frequency_cm-1": 235, "symmetry": "Ag", "area_percent_of_strongest": 3, "kinetic_energy_and_motion": "O 96%"}, {"frequency_cm-1": 259, "symmetry": "Ag", "area_percent_of_strongest": 6, "kinetic_energy_and_motion": "O 97%"}, {"frequency_cm-1": 295, "symmetry": "Bg", "area_percent_of_strongest": "<1", "kinetic_energy_and_motion": "O 95%"}, {"frequency_cm-1": 319, "symmetry": "Ag", "area_percent_of_strongest": 3, "kinetic_energy_and_motion": "O 98%"}, {"frequency_cm-1": 351, "symmetry": "Bg", "area_percent_of_strongest": 10, "kinetic_energy_and_motion": "O 94%"}, {"frequency_cm-1": 366, "symmetry": "Ag", "area_percent_of_strongest": 9, "kinetic_energy_and_motion": "O 100%"}, {"frequency_cm-1": 371, "symmetry": "Bg", "area_percent_of_strongest": 5, "kinetic_energy_and_motion": "O 94%"}, {"frequency_cm-1": 374, "symmetry": "Ag", "area_percent_of_strongest": 15, "kinetic_energy_and_motion": "O 100%"}, {"frequency_cm-1": 443, "symmetry": "Bg", "area_percent_of_strongest": 6, "kinetic_energy_and_motion": "O 100%"}, {"frequency_cm-1": 569, "symmetry": "Ag", "area_percent_of_strongest": 15, "kinetic_energy_and_motion": "O 100%; stretches Pt–O and Zn–O"}, {"frequency_cm-1": 570, "symmetry": "Bg", "area_percent_of_strongest": 36, "kinetic_energy_and_motion": "O 100%; stretches Pt–O"}, {"frequency_cm-1": 574, "symmetry": "Ag", "area_percent_of_strongest": 35, "kinetic_energy_and_motion": "O 100%; stretches Pt–O and Zn–O"}, {"frequency_cm-1": 605, "symmetry": "Bg", "area_percent_of_strongest": "<1", "kinetic_energy_and_motion": "O 99%; stretches Pt–O and Zn–O"}, {"frequency_cm-1": 635, "symmetry": "Bg", "area_percent_of_strongest": "<1", "kinetic_energy_and_motion": "O 100%; stretches Pt–O and Zn–O"}, {"frequency_cm-1": 638, "symmetry": "Ag", "area_percent_of_strongest": 100, "kinetic_energy_and_motion": "O 100%; stretches Pt–O and Zn–O"}], "optical_modes_by_where_symmetry_allows_them": {"Raman": "12Ag + 12Bg", "infrared": "17Au + 16Bu"}, "mean_electronic_permittivity": 5.76}, "structure": {"cell": {"a": 5.591, "b": 5.7, "c": 9.703, "beta": 125.19}, "sites": [["La", "4e", 0.2607, 0.0494, 0.7495], ["Zn", "2a", 0, 0, 0], ["Pt", "2d", 0.5, 0, 0.5], ["O", "4e", 0.1648, 0.0213, 0.2525], ["O", "4e", 0.2553, 0.7037, 0.0464], ["O", "4e", 0.3462, 0.2106, 0.0475]], "relaxed_in": "r²SCAN", "starting_structure": "a calculated one from the Open Quantum Materials Database"}, "ground_state": {"method": "r²SCAN", "program": "dft", "energy_above_hull_meV_per_atom": 0, "magnetic_order": "none"}, "notes_on_the_results": {"notes": ["In the vibration at 638 cm⁻¹, with the largest move of an atom taken as 0.1 Å, the first-order changes of length include +0.08 to +0.10 Å for Pt–O (2.03 Å long), −0.09 to −0.08 Å for Zn–O (2.07 to 2.09 Å long, and changing most at 2.07) and −0.03 to +0.01 Å for La–O (2.40 to 2.80 Å long, and changing most at 2.43).", "For the three strongest lines, the sites with at least 15% of the kinetic energy are: O1 (41%), O3 (32%) and O2 (27%) in the Ag line at 638 cm⁻¹; O2 (56%) and O3 (44%) in the Bg line at 570 cm⁻¹; O3 (50%) and O1 (49%) in the Ag line at 574 cm⁻¹. An element's sites are numbered in the structure's order.", "With a least direct gap of only 2.11 eV in r²SCAN, the Raman strengths are rough, and in our test a gap of 1.2 eV gave ZnO the wrong strongest line. They grow fast as a gap narrows, so any error in the gap shows in them, and a laser of 2.33 eV that is near the real gap, or above it, gives other strengths, by resonance.", "A separate calculation of its harmonic spectrum, by frozen waves, found no imaginary mode at its own wavevectors."]}, "run_times": {"this_property": ["r²SCAN DFPT Γ-point phonons, permittivity and Born charges with their ground state (20 atoms, 75 k-points, further k-points of its own for the field's response): 84 s on 16 vCPUs (AMD EPYC).", "r²SCAN DFPT Raman tensors and χ⁽²⁾ with their ground state (20 atoms, 48 k-points, further k-points of its own for the field's response): 74 s on 16 vCPUs (AMD EPYC).", "Together these used 42 vCPU-minutes."]}}